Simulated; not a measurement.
{"formula": "Mg2Si", "space_group": "Fm-3m", "property": "an insulator's onset of absorption, refractive index and limiting solar efficiency", "method": {"name": "an absorption spectrum, starting from the crystal as relaxed in r²SCAN", "program": "dft", "settings": {"gap": "own", "wavelength": 589, "thickness": 500}, "run_in": "r²SCAN", "by_quantity": ["optical gap: r²SCAN with independent particles and r²SCAN's gap, where absorption reaches 1 per μm; by direct transitions alone, 2.04 eV above the indirect gap", "birefringence: r²SCAN with independent particles and r²SCAN's gap, at 589 nm; in size", "birefringence: r²SCAN with independent particles and r²SCAN's gap, at long wavelengths; in size", "electronic permittivity: r²SCAN with independent particles and r²SCAN's gap", "refractive index: r²SCAN with independent particles and r²SCAN's gap, at 589 nm", "refractive index: r²SCAN with independent particles and r²SCAN's gap, at long wavelengths"], "in_general": "Direct transitions are summed as independent particles, usually on r²SCAN's bands, and all are moved by one shift, to the chosen method's least direct gap. Excitons, local fields, phonons and spin–orbit coupling are left out. Abbe numbers are typically a quarter too high, and absorption near the edge is often only half the measured. The DFT code gives the shifted dielectric function and the gap's transitions, from few k-points, since it interpolates by k·p theory. Our own scripts work out the absorption, indices, Kane energy and a film's limiting efficiency under NREL's ASTM G173 spectrum."}, "structure": {"cell": {"a": 6.338}, "sites": [["Mg", "8c", 0.25, 0.25, 0.25], ["Si", "4a", 0, 0, 0]], "relaxed_in": "r²SCAN", "starting_structure": "a measured one from the Crystallography Open Database"}, "values": {"photon_energy_at_which_absorption_reaches_1_per_μm_in_eV": "2.48 (by direct transitions alone, 2.04 eV above the indirect gap)", "height_of_the_onset_of_absorption_above_the_band_gap_in_eV": 2.04, "Kane_energy_of_the_transition_across_the_least_direct_gap_in_eV": 6.96, "spread_of_the_onset_of_absorption_between_polarisations_in_eV": 0, "absorption_coefficient_at_589_nm_in_per_μm": 0, "limiting_solar_efficiency_of_a_film_500_nm_thick_in_%": 0.8, "refractive_index_at_589_nm": 4.84, "refractive_index_at_589_nm_if_that_lies_below_the_direct_gap": 4.84, "long-wave_refractive_index_by_independent_particles": 3.66, "electronic_permittivity_by_independent_particles": 13.37, "birefringence_at_589_nm": 0, "birefringence_at_589_nm_if_that_lies_below_the_direct_gap": 0, "long-wave_birefringence_by_independent_particles": 0, "Abbe_number": null}, "notes_on_the_results": {"notes": ["Optical spectrum by independent particles, in the DFT code with r²SCAN, without excitons, local fields, phonons or spin–orbit coupling. The least direct gap is the same as in r²SCAN, 2.48 eV. The band gap in r²SCAN is 0.44 eV, and without phonons nothing is absorbed between the two.", "The transition across r²SCAN's least direct gap, at X, is allowed: its Kane energy 2|p|²/m is 6.96 eV, as a mean over polarisations. That is summed over the 2 transitions within about 0.03 eV of the lowest.", "Averaged over polarisations, absorption reaches 1 per μm (10⁴ cm⁻¹) at 2.48 eV, which is 2.04 eV above the band gap of 0.44 eV, and 10 per μm at 2.51 eV. At 589 nm (2.10 eV) there is none.", "Up to 9 eV, the mean ε₂ has a peak of 61 at 3.0 eV.", "With the ions held, the mean permittivity is 13.37 in the static limit, for a long-wave index of 3.66. At 589 nm the refractive index is 4.84. The index rises by 2.4379 from 656 to 486 nm, for an Abbe number of 1.6, which doesn't count, since the crystal absorbs at or near those wavelengths.", "Sunlight (AM1.5G) offers 66.8 mA/cm² above the band gap of 0.44 eV, of which a film 500 nm thick on a mirror, with no reflection at its front, absorbs 6.4 by direct transitions. With only the radiative loss of a perfect absorber with that gap, the film's efficiency would be 0.8%."]}, "run_times": {"this_calculation": ["r²SCAN single point with independent-particle optics, 2 runs (3 atoms, 8×8×8 k-mesh): 2 s (1 k-point for the optics, 6 empty bands) and 4 s (13 empty bands) on 4 vCPUs (Intel Xeon)."]}}